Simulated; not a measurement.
{"formula": "AgBiSnTe3", "space_group": "P2_1/m", "property": "Mössbauer parameters", "of": {"nucleus": "119Sn"}, "method": {"name": "r²SCAN+rVV10", "program": "dft", "known_error": "In our tests its isomer shifts missed 27 measured ones by 0.12 mm/s on average, and its splittings were typically a quarter off, and too large for tin(II)."}, "notes": ["The parameters are for atoms at rest. Velocities are for the γ ray of 23.87 keV. The splitting has the sign of eQVzz, for the excited level's tabulated quadrupole moment Q of −132 mb (Stone, IAEA, INDC(NDS)-0833, 2021).", "The isomer shift is against CaSnO₃ or SnO₂, from the density at the nucleus by a straight line that is fitted to the measured shifts of 27 sites. How well it ranks similar crystals hasn't been tested.", "Spin–orbit coupling is left out, which can move the gradients at and beside Bi, Sn and Te. In our tests it moved some heavy elements' by next to nothing, and Bi's in Bi₂Se₃ by over half.", "The remaining notes are on the crystal's structure and ground state.", "The ground state's two gaps alone don't show whether spin–orbit coupling has inverted the bands.", "r²SCAN+rVV10 puts Cu's and Ag's filled d levels too high, so such a compound's gap is typically 0.6 to 1.1 eV too narrow, and can close.", "With spin–orbit coupling a gap in r²SCAN+rVV10 is usually too narrow, unless the bands are inverted, so it needn't be nearer the real one than the gap without."], "structure": {"cell": {"a": 8.696, "b": 4.34, "c": 9.998, "beta": 101.58}, "sites": [["Ag", "2e", 0.0698, 0.25, 0.0822], ["Bi", "2e", 0.6797, 0.25, 0.6425], ["Sn", "2e", 0.1999, 0.25, 0.7872], ["Te", "2e", 0.0738, 0.25, 0.3644], ["Te", "2e", 0.5838, 0.25, 0.3352], ["Te", "2e", 0.729, 0.25, 0.9814]], "relaxed_in": "r²SCAN+rVV10", "starting_structure": "a calculated one from the Alexandria database"}, "values": {"sites": {"Sn": {"isomer_shift_mm_per_s": 3.59, "quadrupole_splitting_mm_per_s": -0.54, "Vzz_1e21_V_per_m2": 6.4, "asymmetry": 0.24, "Vzz_axis": "at 89° to its shortest bond (to Te)"}}}, "ground_state": {"method": "r²SCAN+rVV10", "program": "dft", "energy_above_hull_meV_per_atom": 58, "magnetic_order": "none"}, "notes_on_the_results": {"notes": ["By Löwdin's projections, Sn's valence shell holds 1.91 s and 1.91 p electrons, of which the p orbital along the axis of Vzz holds 0.61 electrons, and the two across it 0.65 each on average. These counts move charge from anions to cations, so they compare only between sites with like neighbours, and to about 0.03 electron. In our tests an imbalance of under 0.2 electron followed the gradient poorly. In a few test crystals an s electron was worth about +3.6 mm/s of shift, and a p electron −0.4."]}, "run_times": {"this_property": ["r²SCAN+rVV10 single point with electric field gradients (12 atoms, 100 k-points): 11 s on 16 vCPUs (AMD EPYC).", "r²SCAN+rVV10 single point (12 atoms, 100 k-points): 16 s on 16 vCPUs (AMD EPYC).", "Together these used 7.2 vCPU-minutes."]}}